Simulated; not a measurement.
{"step": "PH3* → PH2* + H*", "face": "RuAl(100)", "about": "Part of a network of reactions for the thermal atomic layer deposition of RuAl on itself. The slab was cut from the crystal at rev-vdW-DF2's lattice (a = 2.993 Å), and is 8.8 Å thick, with its lowest 57% of atoms held and Al outermost. In rev-vdW-DF2 it had the lowest surface energy of 8 endings of 5 low-index faces that aren't polar, each in its smallest cell, at chemical potentials midway between those of the film's equilibria with its two neighbouring solids. In rev-vdW-DF2's tests of this slab with Cl, CO and an adatom, a finer k-mesh than the energies' moved an energy of adsorption by up to 0.02 eV (0.9%), a wider cell (where the site was the same) by 0.02 eV (0.9%), and more held layers by 0.02 eV (1.2%), where the percentages are of those energies' mean size.", "method": "Plane-wave PAW DFT in our DFT code. rev-vdW-DF2 made the structures and vibrations, from starts that learned potentials proposed, and r²SCAN+rVV10, optB88-vdW and RPBE are single points on those structures. optB88-vdW is close kin to rev-vdW-DF2, so their agreement shows little, and RPBE has no dispersion, so it binds large fragments too weakly. A star marks what is adsorbed. Each fragment is alone in its cell on a clean face, where a film that grows is crowded and rough. Energies are electronic, with no zero-point energy unless they say so. The slab is Al48Ru36, with its lowest 48 atoms held, in a cell of 1.07 nm² by 25 Å, with a dipole correction. Its k-mesh is 2×2 shifted for structures and 3×3 for energies, which are extrapolated from a Gaussian smearing of 0.2 eV. Each energy had a search for lower electronic states. rev-vdW-DF2's also tested for a magnet, and the other methods have spin only where it found one. Wavenumbers are with the slab held still, so by the reduced mass the stretch of a bond to one of its atoms is too low, by up to about half where that atom is much the lighter. Reactants and products are each at their lowest found, and apart, from runs that aren't among those timed here. Free molecules and solids were relaxed in rev-vdW-DF2 too, in cells and meshes of their own, and each method has one cutoff for them and the slab. Atoms count as bonded within 1.22 times the sum of their covalent radii plus 0.1 Å, and hollows of different stacking aren't told apart.", "search": "The learned potential PET-MAD began 18 scans and 40 guesses with the bonds half made, and refined the lowest, which it also tried at 24 other places. Another learned potential climbed from 32 copies of the lowest tops. DFT tried 2 of the lowest paths, and a lower one may exist. Moves between sites and conformers are taken to be faster than the step. One calculator jumped between all these structures, which is the likely cause of any warning on its trajectory's energy.", "known_errors": ["Against 15 barriers of small molecules on Ru, Rh, Ir and NiAl, derived from measurements (three are those of functionals that match molecular beams, one of them RPBE), the mean absolute error was 0.41 eV (46% of the mean size) in rev-vdW-DF2, 0.50 (55%) in r²SCAN+rVV10, 0.35 (39%) in optB88-vdW and 0.16 (18%) in RPBE. On average rev-vdW-DF2 put the 7 from the gas 0.56 eV (77%) too low, the 5 splittings on the surface 0.29 eV (31%) too low and the 3 recombinations 0.28 eV (22%) too high. In rev-vdW-DF2, 29 differences between them of over 0.2 eV (0.87 on average) were 58% off, and 86% had the right sign. So rev-vdW-DF2 missed our pass mark (0.2 eV and 25%, with differences under 50% off and 85% right in sign). RPBE met it. Trends between faces are barely tested. No measured case had a halogen, a precursor or a large ligand, or was on Mo or a silicide.", "A random 162 steps were searched again on PET-MAD alone, about three times as hard and from another seed. In rev-vdW-DF2 its top was over 0.1 eV lower (about 14% of a typical barrier) in 24, and that much higher in 11. Only 10 of the lower ones were converged saddles that lead to the products, and those were at most 0.5 eV lower.", "As a test of the program alone, VASP made r²SCAN+rVV10 single points on the same structures for 1099 steps of smaller fragments without spin. Its barriers differed from our DFT code's by a mean 0.004 eV (0.6% of their mean size), and by at most 0.03."], "outcome": "The top is a saddle that was converged on DFT's forces, with a negative curvature along its mode. DFT relaxations from its two sides gave the structures before and after it. Those could stop at 0.05 eV/Å, so either may be a shelf and no true minimum.", "top_above_the_reactants_eV": {"rev-vdW-DF2": 0.62, "r²SCAN+rVV10": 0.76, "optB88-vdW": 0.59, "RPBE": 0.57, "range": "0.19 eV, 30% of their mean size (0.17 eV without RPBE)"}, "top_above_the_free_molecule_eV": {"rev-vdW-DF2": -0.09, "r²SCAN+rVV10": -0.03, "optB88-vdW": -0.03, "RPBE": 0.43, "range": "0.52 eV, 359% of their mean size (0.06 eV without RPBE)", "signs": "differ, but only by RPBE's"}, "reaction_energy_eV": {"rev-vdW-DF2": -0.5, "r²SCAN+rVV10": -0.29, "optB88-vdW": -0.67, "RPBE": -0.75, "range": "0.46 eV, 83% of their mean size (0.38 eV without RPBE)", "signs": "agree"}, "rates": {"about": "By transition-state theory, at kT/h over the highest in free energy of the top and the two sides, with no tunnelling, diffusion or count of equivalent paths. Where two fragments meet, a constant is per site, and is to be multiplied by both coverages. The adsorbate's atoms vibrate harmonically on a rigid slab, with imaginary modes and those under 50 cm⁻¹ raised to that, which understates the entropy of what is loosely bound.", "°C": [200, 300, 400], "forward": {"rev-vdW-DF2_zero_point_change_to_the_top_eV": -0.1, "rev-vdW-DF2_prefactor_over_the_top_at_300_°C_per_s": "1.4e+13", "log10_rate_constant_per_s": {"rev-vdW-DF2": [7.5, 8.6, 9.3], "r²SCAN+rVV10": [6.0, 7.3, 8.3], "optB88-vdW": [7.9, 8.9, 9.6], "RPBE": [8.1, 9.0, 9.7], "range": [2.1, 1.7, 1.4], "range_without_RPBE": [1.9, 1.6, 1.3]}}, "backward": {"rev-vdW-DF2_zero_point_change_to_the_top_eV": -0.11, "rev-vdW-DF2_prefactor_over_the_top_at_300_°C_per_s": "2.7e+12", "log10_rate_constant_per_s": {"rev-vdW-DF2": [1.6, 3.5, 4.8], "r²SCAN+rVV10": [2.3, 4.1, 5.4], "optB88-vdW": [0.2, 2.3, 3.8], "RPBE": [-0.5, 1.8, 3.4], "range": [2.8, 2.3, 2.0], "range_without_RPBE": [2.1, 1.8, 1.6]}}, "from_the_gas": {"about": "Of an ideal gas that is trapped at every collision, and then either leaves or takes this step, on 15 sites a nm².", "collisions_per_site_and_s_at_10_Pa": [14000.0, 13000.0, 12000.0], "log10_chance_per_collision": {"rev-vdW-DF2": [-1.7, -2.0, -2.1], "r²SCAN+rVV10": [-2.3, -2.5, -2.5], "optB88-vdW": [-2.3, -2.4, -2.5], "RPBE": [-7.2, -6.5, -6.0], "range": [5.5, 4.5, 3.9], "range_without_RPBE": [0.6, 0.5, 0.4]}}}, "in_rev-vdW-DF2": {"apart": {"PH3*": "P to 4 Al and 1 Ru; H to 1 Al (×2)", "H*": "H to 1 Al", "PH2*": "P to 2 Al"}, "along_the_path": {"before": {"eV_against_the_top_on_the_structures_mesh": -0.64, "parting_P1–H2_Å": 1.71, "bonded": "P to 4 Al and 1 Ru; H to 1 Al (×2)"}, "top": {"eV_against_the_top_on_the_structures_mesh": 0.0, "parting_P1–H2_Å": 3.55, "bonded": "P to 4 Al and 1 Ru; H to 2 Al; H to 1 Al (×2)"}, "after": {"eV_against_the_top_on_the_structures_mesh": -0.88, "parting_P1–H2_Å": 4.51, "bonded": "P to 2 Al and 1 Ru; H to 1 Al (×2)"}}, "at_the_top": {"bonds_to_the_slab_Å": {"P1–Ru(s)": [2.39], "P1–Al(s)": [2.6, 2.66, 2.67, 2.77], "H2–Al(s)": [1.82, 1.97], "H3–Al(s)": [1.94], "H4–Al(s)": [2.02]}, "own_bonds_Å": {"P1–H3": 1.54, "P1–H4": 1.54}, "bader_charge_e": -1.79, "bader_charges_e": {"P1": -0.03, "H2": -0.8, "H3": -0.5, "H4": -0.47}, "work_function_eV": {"clean": 3.36, "with_it": 3.82}, "d_band_centre_of_the_bonded_atoms_when_clean_eV": -1.24, "largest_move_of_a_slab_atom_Å": 0.34, "wavenumbers_cm-1": "133i 157 182 243 504 614 630 799 1027 1125 1508 1545", "structure_Å": "P1 0.00 0.00 1.47; H2 3.04 1.82 1.48; H3 -1.48 -0.22 1.87; H4 -0.24 1.46 1.92; Ru(s) 0.09 0.04 -0.92; Al(s) -0.40 2.24 0.07; Al(s) 2.35 0.57 0.13; Al(s) -2.15 -0.39 0.06; Al(s) 0.49 -2.21 0.07; Al(s) 3.70 2.83 0.12"}}, "notes": ["Past the top further bonds part, to give PH* + 2 H*, so the path doesn't end at the equation's products, and any backward rate follows only from detailed balance.", "No barrier was sought between the gas and its adsorbed state."], "run_times": ["a search for a fragment's poses with the learned potential PET-MAD (88 atoms): 84 s on 16 vCPUs (AMD EPYC).", "a search for a step's saddles with the learned potential PET-MAD (88 atoms): 1,775 s on 16 vCPUs (Intel Xeon).", "rev-vdW-DF2 search for a saddle and its ends in our DFT code, with the learned potential PET-MAD choosing the steps, 2 runs (88 atoms): 554 to 695 s each on 16 vCPUs (AMD EPYC).", "rev-vdW-DF2 relaxation of a slab in our DFT code (84 atoms): 28 s on 16 vCPUs (AMD EPYC).", "rev-vdW-DF2 single point on a slab in our DFT code, with a search for lower electronic states, 3 runs (84 to 88 atoms): 19 to 590 s each on 16 vCPUs (AMD EPYC, Intel Xeon).", "r²SCAN+rVV10 single point on a slab in our DFT code, with a search for lower electronic states, 2 runs (84 to 88 atoms): 89 to 98 s each on 16 vCPUs (AMD EPYC).", "optB88-vdW single point on a slab in our DFT code, with a search for lower electronic states, 2 runs (84 to 88 atoms): 42 to 78 s each on 16 vCPUs (AMD EPYC, Intel Xeon).", "RPBE single point on a slab in our DFT code, with a search for lower electronic states, 2 runs (84 to 88 atoms): 21 to 52 s each on 16 vCPUs (AMD EPYC).", "searches for saddles and their ends with a learned potential, and not DFT (88 atoms): 6 s on one shared H100.", "rev-vdW-DF2 force constants of an adsorbate by finite differences in our DFT code (88 atoms): 243 s on 16 vCPUs (AMD EPYC)."]}